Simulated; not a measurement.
{"formula": "In2SnBi", "space_group": "P4mm", "property": "optical response and colour of a metal", "method": {"name": "r²SCAN+rVV10", "program": "dft", "known_error": "In our tests on 21 metals, its reflectance near 633 nm missed the measured one by 4 percentage points in the median, but by 19 to 28 in copper, TiN and AuAl₂, and in an earlier test by 38 in VN."}, "notes": ["The spectrum is that of independent particles, without local fields or spin–orbit coupling. The free electrons' damping isn't calculated, but taken as 0.1 eV. The transitions between bands are smeared by 0.1 eV, and their lifetimes, which would smooth peaks and dips, are left out.", "A reflectance is a flat surface's at normal incidence, and the colour is that of its mirror reflection in daylight. They and ε are means over polarisations. The film is free-standing and has that mean ε, and the sunlight is AM1.5G. The sphere is far smaller than the wavelength, and a value for a range is a mean over photon energy.", "The lowest plasmon is taken as the first energy at which ε₁ rises through zero with an ε₂ under 2, or under 5 if that zero is sharp. The strongest peak of energy loss can lie far higher. Over 8 eV ε₁ often grazes zero, so the plasmon can be many eV wide, and another zero could have counted. Its energy hasn't been tested against measurement."], "values": {"unscreened_plasma_energy_of_free_electrons_eV": 7.5, "least_unscreened_plasma_energy_over_polarisations_eV": 6.46, "polarisation_of_plasmon_and_onset": "across c", "lowest_plasmon_eV": 12.12, "interband_onset_eV": null, "reflectance_percent": {"450 nm": 86, "550 nm": 84, "633 nm": 82, "650 nm": 83}, "permittivity_at_633_nm": {"ε1": -35, "ε2": 27}, "interband_ε2": {"0.5 eV": 150, "0.75 eV": 177, "1 eV": 94, "1.25 eV": 63, "1.5 eV": 38, "2 eV": 27, "3 eV": 7.8, "5 eV": 1.6}, "plasmonic_quality_−ε1/ε2_at_633_nm": 1.3, "colour_CIELAB": {"L*": 94, "a*": -1, "b*": -1, "C*": 1}, "sunlight_absorbed_by_an_opaque_piece_percent": 14, "daylight_through_a_10_nm_film_percent": 11, "width_of_hyperbolic_range_eV": 0.0, "absorption_of_a_small_sphere_in_water_um2_per_um3": {"400 to 700 nm": 4.9, "700 to 1350 nm": 1.2}, "mean_interband_ε2_from_800_to_2500_nm": 105}, "structure": {"cell": {"a": 3.29, "c": 10.227}, "sites": [["In", "1a", 0, 0, 0], ["In", "1b", 0.5, 0.5, 0.2395], ["Sn", "1a", 0, 0, 0.4732], ["Bi", "1b", 0.5, 0.5, 0.7438]], "relaxed_in": "r²SCAN+rVV10", "starting_structure": "a calculated one, made by putting other elements into a structure from the Materials Project or the Crystallography Open Database and relaxing it with the learned potential PET-OMat"}, "ground_state": {"method": "r²SCAN+rVV10", "program": "dft", "energy_above_hull_meV_per_atom": 122, "magnetic_order": "none"}, "notes_on_the_results": {"notes": ["The free electrons' plasma energy is 7.50 eV (8.0 across c and 6.5 along c). The plasmon is given for light polarised across c, where the crystal conducts best. With the transitions between bands, the lowest plasmon lies at 12.12 eV, where that polarisation's ε₁ rises through zero and ε₂, with the free electrons' part, is 0.25.", "For light polarised across c, the ε₂ of the transitions between bands is already over 1 at 0.3 eV, the lowest energy that is looked at, so no onset is given. A clear window, in which it stays under 1 just above the plasmon, is looked for only where the plasmon lies under 5 eV.", "At 633 nm, depending on the polarisation, it reflects 83% across c and 81% along c, a contrast of 2 points.", "The absorption of a small sphere of it in water has no strong, clear peak between 0.5 and 5 eV, but rises to 61 μm² per μm³ by 5 eV. The sphere's plasmon needs ε₁ near −3.5 and a small ε₂.", "From 0.50 eV to 0.72 eV, ε₁ is negative for one polarisation and positive for another. But to count as hyperbolic it has to be larger in size than ε₂ in both, and no such range is 0.05 eV wide. Within that stretch it comes nearest at 0.60 eV, where ε is −143 + 213i across c and 55 + 169i along c."]}, "run_times": {"this_property": ["r²SCAN+rVV10 single point with independent-particle optics (4 atoms, 588 k-points, 147-point k-mesh for the optics, 61 bands, k·p interpolation between the k-points): 39 s on 4 vCPUs (AMD EPYC)."]}}